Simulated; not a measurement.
{"formula": "Pb2MgUO6", "space_group": "P2_1/c", "property": "refractive index and optical absorption", "method": {"name": "r²SCAN by independent particles, moved to HSE06's gap, without excitons, local fields, phonons or spin–orbit coupling", "program": "dft", "known_error": "In our tests on 54 crystals with direct gaps over 1.2 eV, it missed the refractive index measured below the gap by 3% on average, while Abbe numbers were about a quarter too high, and absorption near the edge was often only half the measured."}, "notes": ["With an empty 5f shell, the real absorption can begin far under HSE06's gap. UO₃'s begins about 1 eV under it (Wei et al., Chem. Sci. 16, 6744, 2025), and uranyl salts absorb from 2.5 eV (Skrodzki et al., Sci. Rep. 8, 11629, 2018), though our HSE06 gives UO₂F₂ a gap of 5.0 eV. If p, d or f levels of Pb and uranium form a band edge, spin–orbit coupling mixes them, which can brighten a weak or forbidden transition, though not one that parity forbids, and can shrink the spread between polarisations. r²SCAN misplaces the f levels of uranium, so the transitions from or to them are unreliable.", "The onsets share the error of HSE06's gap. In our three tests on gaps that end in an empty f level, HSE06 without spin–orbit coupling lay 0 to 1.1 eV above the measured optical gap.", "Coordinates of k are in the reciprocal axes of the conventional cell.", "The remaining notes are on the crystal's structure and ground state.", "Where empty 5f levels set the gap, that in r²SCAN can be far narrower than a hybrid functional's, and we haven't tested it against measurement.", "With spin–orbit coupling a gap in r²SCAN is usually too narrow, so it needn't be nearer the real one than the gap without."], "caution": "Some of these results are doubtful; see the notes after them.", "values": {"refractive_index_at_long_wavelengths": 2.29, "electronic_permittivity": 5.27, "refractive_index_at_589_nm": 2.39, "refractive_index_at_589_nm_by_polarisation": {"nearly perpendicular to the ab plane": 2.34, "along b": 2.39, "at 4° from a": 2.42}, "birefringence_at_long_wavelengths": 0.076, "birefringence_at_589_nm": 0.083, "abbe_number": 18, "onset_of_direct_absorption_at_1_per_μm_eV": 3.0, "onset_above_band_gap_eV": 0.24, "onset_of_direct_absorption_at_10_per_μm_eV": 4.24, "direct_absorption_at_589_nm_per_μm": 0, "efficiency_of_an_ideal_solar_cell_0.5_μm_thick_by_direct_absorption_percent": 4.6}, "structure": {"cell": {"a": 5.784, "b": 5.813, "c": 10.135, "beta": 124.03}, "sites": [["Pb", "4e", 0.2256, 0.0373, 0.7414], ["Mg", "2a", 0, 0, 0], ["U", "2d", 0.5, 0, 0.5], ["O", "4e", 0.1831, 0.0218, 0.2481], ["O", "4e", 0.2226, 0.7, 0.0196], ["O", "4e", 0.3253, 0.2154, 0.028]], "relaxed_in": "r²SCAN", "starting_structure": "a calculated one from the Materials Project"}, "ground_state": {"method": "r²SCAN", "program": "dft", "energy_above_hull_meV_per_atom": 40, "magnetic_order": "none"}, "notes_on_the_results": {"notes": ["Every transition is moved up by 1.30 eV, which makes the least direct gap 2.81 eV, as in HSE06. The band gap in HSE06 is 2.77 eV, and without phonons nothing is absorbed between the two.", "The transition across r²SCAN's least direct gap, at the zone-boundary point k = (0.5, 0.5, −0.5), is forbidden or nearly so: its Kane energy 2|p|²/m is under 0.01 eV. The first transition at that point whose mean Kane energy is 1 eV or more lies 1.60 eV higher.", "Some polarisation reaches 1 per μm at 2.97 eV, and at 3.11 eV all of them do, a spread of 0.14 eV. The first polarisation lies at 9° from c and the last perpendicular to the bc plane, 83° apart.", "Up to 10 eV, the mean ε₂, smoothed, has a peak of 8.6 at 7.8 eV.", "Sunlight (AM1.5G) offers 3.4 mA/cm² above the band gap of 2.77 eV, of which a film 500 nm thick on a mirror, with no reflection at its front, absorbs 2.0. With only the radiative loss of a perfect absorber with that gap, a film's efficiency would be 4.6%.", "Spin–orbit coupling, which is left out, narrows the least direct gap by 0.23 eV, and may move the onsets by as much. The Abbe number would be lower, with the edge so near to blue light.", "The remaining notes are on the crystal's structure and ground state.", "Started from a learned potential's guess instead, DFT relaxes the crystal into another form, with space group C2/m and 14.14 Å³ per atom, which is 5 meV per atom lower."]}, "run_times": {"this_property": ["HSE06 single point with band energies (20 atoms, 60 k-points, bands at 7 k-points): 6.2 min on 16 vCPUs (AMD EPYC).", "r²SCAN single point with independent-particle optics, 2 runs (20 atoms, 75 k-points): 44 s (1 k-point for the optics, 53 empty bands) and 8.7 min (85 empty bands) on 4 vCPUs (AMD EPYC).", "Together these used 2.3 vCPU-hours."]}}